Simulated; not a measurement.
{"subject": "A step of wet etching: the Mo–N bond of MoO₂(OH)–NHMoO₂OH, attacked in water by HF₂⁻, with 3 further water molecules", "context": "The cluster is a free molecule that stands for one site of the oxidised surface of a nitride of Mo, with no lattice to hold it. A metal starts with at most four neighbours here, fewer than it has in many solids, and so may react far more easily than its film. Its levels include its uptake of water, which is taken to be fast, so they aren't like for like with a nonmetal's. It can take up only the case's own few waters, which it shares with any second metal, so it may still have too few. The etchant is met in buffered and dilute HF. Clusters and etchants are crossed systematically, so this needn't be a workable etch, and one step's rate isn't a film's etch rate.", "cluster_smiles": "[O]=[Mo](=[O])([OH])[NH:2][Mo:1](=[O])(=[O])[OH]", "etchant_smiles": "[F-:3].F", "numbered_atoms": "1 is the centre, 2 leaves it, and 3 or an atom like it attacks. Protons on N, O, S and halogens are free to move, so the names are of the starting forms.", "total_charge": -1, "method": {"search": "A learned potential (OrbMol-v2), with a correction for the solvent that we fitted to DFT, searched at random for the complexes, intermediates and saddles, with protons passing directly or by way of the other molecules. It kept only paths on which the named etchant breaks the named bond, though a water may bind the centre too, and which leave the cluster's other bonds whole. So an attack by another of the molecules, on another bond or on a capping group may be faster. It also left out structures with a further bridge to a metal, which can be much lower. Most of that search ran on a quicker network that we taught to copy the potential, which then refined the lowest. A second search tried more of the waters on each metal, and other ways of sharing them and their protons, at the minima and saddles of the likelier paths, and a third did so again at those that then seemed to decide the barrier. DFT converged those that seemed clearly lower, and ωB97M-V chose among them. B3LYP-D4 binds each of a metal's ligands about 10 kJ/mol more weakly than ωB97M-V. That, and its liking for H₃O⁺, were then allowed for in choosing those forms, the paths and the side wells. All structures are closed shells, so no path by way of radicals, or of the solid's own electrons and holes, was searched.", "structures_and_vibrations": "B3LYP-D4 in PySCF, in a C-PCM continuum of water with SMD's radii (but at least 2 Å for metals), then converged the lowest candidates, followed each saddle downhill to both its ends by relaxations in short steps, and gave the vibrations, by differences of its forces. Its basis is def2-SVP on H to F, and def2-TZVP on heavier atoms without the main groups' f functions, with diffuse functions on N, chalcogens and halogens. Every structure, vibration and energy here is from DFT or beyond. ", "energies": "Final energies are single points by PySCF, in the def2-TZVPD basis with density fitting, in SMD's continuum of water at 25 °C, with SMD18's radii for Br and I and at least 2 Å for each metal. Elements past Kr have def2's scalar-relativistic core potentials, and there is no other relativity, no spin–orbit coupling and no counterpoise correction. The second continuum is C-PCM, with 1.2 times the van der Waals radii (1.32 Å for H, and at least 2.4 Å for metals) and no surface tensions. The values in a vacuum are on the same structures. There most ions with two or more negative charges don't bind their last electrons, which only the basis holds in. CCSD(T) is a composite estimate of its basis limit in a vacuum, with ωB97M-V's solvation energy added: Hartree–Fock in quadruple zeta, MP2's correlation extrapolated from triple and quadruple zeta (both by PySCF), and Psi4's DLPNO-CCSD(T) less its local MP2 in triple zeta, with its normal cut-offs, but for a tight one on pairs and looser ones on triples. The bases are jun-cc-pV(n+d)Z for H, B to F and Al to Cl, cc-pwCVnZ for the d block, and aug-cc-pwCVnZ less its highest diffuse shell for the heavier p block, with core potentials from Cu on. The d block's outer cores and the heavier p block's d shells are correlated, and other cores are frozen. On 14 small reactions of ours, the local approximation was 0.014 eV (0.6% of their mean size) from canonical CCSD(T) on average, and at most 0.04 eV (3%), and bound every complex a little too weakly.", "charges_and_bond_orders": "Charges, Wiberg's bond orders (both in intrinsic atomic orbitals) and frontier levels are ωB97M-V's in SMD. Atoms are numbered by their lines in that point's own structure, and angles are in degrees.", "free_energies": "A free energy adds to each method's energy the zero-point and thermal terms of a rigid rotor and harmonic oscillator, with Grimme's free-rotor entropy for soft modes, at 1 mol/L. Each state is the lowest arrangement that was found for it, with no symmetry number or entropy of conformers, so values are for one bond. Changes of conformer and of hydrogen bonds, the moves of protons away from an intermediate's centre or within the reactants' and products' complexes, and a metal's uptake of water are all taken to be fast.", "barriers_and_rates": "The barrier is the largest rise in free energy along the path, from the separate reactants, their complex, or any intermediate that is reached before that rise's top. B3LYP-D4, with estimated thermal terms, judges which minima off the path are so reached. But where such a minimum seemed deep enough to raise the barrier, and its way in lay within about 30 kJ/mol of that top, ωB97M-V at 25 °C settles it for all methods. Every method's barrier is along the path that is lowest by ωB97M-V, which needn't be its own lowest. Rates are Eyring's, with no tunnelling or recrossing. The continuum is that of pure water at 25 °C at every temperature, which is a rough stand-in for a hot or concentrated bath, and its own entropy is counted in the energy. Bringing molecules together costs a gas's entropy here, so a barrier from the separate reactants probably grows too fast with temperature, by roughly 15 kJ/mol in 100 K, and these rates give no reliable activation energy."}, "known_errors": "These calculations missed their check against measurements, in every method. On 31 measured rates of molecules in water, ωB97M-V's barriers are 13 kJ/mol (17%) off on average, which is over a hundredfold in rate. It orders 49 of 53 clearly different pairs of molecules' rates rightly, but its differences are about as far off as the measured ones are large. Against 19 etch rates of Si, Ge and their compounds, each taken as one site's barrier, it's 27 kJ/mol (30%) off, and orders only 16 of 21 clear pairs rightly, so it doesn't predict selectivities. Its 22 activation energies are 30 kJ/mol (51%) too low on average. No molecule tested an oxidation, fluoride's attack on Si, or any bond of Si or Ge but Si–O, and nothing tested HfO₂, ZrO₂, a low-k film or any III–V compound but AlN. For metals, ωB97M-V's barriers are 15 kJ/mol (29%) too low on average for eight exchanges on dissolved Al and Ga. Against nine etch rates of metals' oxides they are 44 (54%) too low, and order only 8 of 14 clear pairs rightly. In our own tests, three new searches in place of the one, with an earlier and less thorough way of following them up, moved 102 barriers by 4 kJ/mol (6%) on average, 13 of them by over 10, and by at most 26. Converging and vibrating the structures again in a triple-zeta basis on every atom moved 21 smaller cases' barriers by 1.2 kJ/mol (1.4%) on average, and by at most 4. The forces leave out the grid's response. Adding it, on a finer grid, moved 34 structures' free energies by 0.3 kJ/mol on average (0.4% of a typical barrier), and by at most 3.", "separate_reactants": {"about": "The zero of every level is the cluster alone at 1 mol/L, and the etchant together with its waters at 1 mol/L, each in the continuum. Its metal has taken up no more water there, so the other levels include any that it then binds. The etchant's waters are arranged as in a further search, for forms with fewer hydrogen bonds, whose softer vibrations lower the free energy. ", "cluster": {"centre": "Mo6", "centre's_charge": 1.9, "centre's_neighbours": [{"atoms": "Mo6–N5", "group": "NH(Mo), which leaves", "length_ang": 1.949, "bond_order": 0.83, "charge": -0.98, "hydrogen_bonds_accepted": 0}, {"atoms": "Mo6–O7", "group": "O", "length_ang": 1.699, "bond_order": 1.72, "charge": -0.62, "hydrogen_bonds_accepted": 0, "angle_from_the_leaving_atom": 108}, {"atoms": "Mo6–O8", "group": "O", "length_ang": 1.699, "bond_order": 1.72, "charge": -0.62, "hydrogen_bonds_accepted": 0, "angle_from_the_leaving_atom": 108}, {"atoms": "Mo6–O9", "group": "OH", "length_ang": 1.877, "bond_order": 0.84, "charge": -0.78, "hydrogen_bonds_accepted": 0, "angle_from_the_leaving_atom": 111}], "highest_filled_eV": -10.605, "lowest_empty_eV": -0.742}, "etchant_with_its_waters": {"molecules": "HF₂⁻ + 3 H₂O", "highest_filled_eV": -11.33, "imaginary_modes_counted_as_real_per_cm": ["52i"]}}, "mechanism": "binding first: the metal takes a new group, beside its waters or in place of one, and the bond breaks afterwards", "lowest_path_found": [{"point": "the reactants' complex", "molecules": "Mo₂H₇NO₈ + HF₂⁻ + H₂O", "free_energy_at_25_C_kJ_per_mol": {"ωB97M-V": -24.3, "PBE0-D3(BJ)": -17.0, "r²SCAN-D4": -33.3, "LC-ωPBE-D3(BJ)": -26.9, "ωB97M-V in C-PCM": -49.3}, "energy_without_thermal_terms_by_ωB97M-V_kJ_per_mol": -114.0, "centre": "Mo6", "centre's_charge": 1.84, "centre's_neighbours": [{"atoms": "Mo6–N5", "group": "NH₂(Mo), which leaves", "length_ang": 2.085, "bond_order": 0.53, "charge": -0.93, "hydrogen_bonds_accepted": 0}, {"atoms": "Mo6–O7", "group": "O", "length_ang": 1.725, "bond_order": 1.57, "charge": -0.73, "hydrogen_bonds_accepted": 0, "angle_from_the_leaving_atom": 109}, {"atoms": "Mo6–O8", "group": "O", "length_ang": 1.736, "bond_order": 1.48, "charge": -0.74, "hydrogen_bonds_accepted": 1, "angle_from_the_leaving_atom": 108}, {"atoms": "Mo6–O9", "group": "O", "length_ang": 1.725, "bond_order": 1.58, "charge": -0.73, "hydrogen_bonds_accepted": 0, "angle_from_the_leaving_atom": 108}]}, {"point": "saddle 1", "what": "Between the two ends of its descents, Mo6–F11 forms.", "unstable_mode_per_cm": "53i", "that_mode_mostly_changes": ["Mo6–F11"], "free_energy_at_25_C_kJ_per_mol": {"ωB97M-V": -3.4, "PBE0-D3(BJ)": 8.7, "r²SCAN-D4": -9.6, "LC-ωPBE-D3(BJ)": -2.1, "ωB97M-V in C-PCM": -24.2}, "energy_without_thermal_terms_by_ωB97M-V_kJ_per_mol": -100.6, "centre": "Mo6", "centre's_charge": 1.82, "centre's_neighbours": [{"atoms": "Mo6–N5", "group": "NH₂(Mo), which leaves", "length_ang": 2.09, "bond_order": 0.52, "charge": -0.94, "hydrogen_bonds_accepted": 0}, {"atoms": "Mo6–O7", "group": "O", "length_ang": 1.74, "bond_order": 1.47, "charge": -0.76, "hydrogen_bonds_accepted": 1, "angle_from_the_leaving_atom": 108}, {"atoms": "Mo6–O8", "group": "O", "length_ang": 1.723, "bond_order": 1.59, "charge": -0.72, "hydrogen_bonds_accepted": 0, "angle_from_the_leaving_atom": 105}, {"atoms": "Mo6–O9", "group": "O", "length_ang": 1.727, "bond_order": 1.56, "charge": -0.74, "hydrogen_bonds_accepted": 0, "angle_from_the_leaving_atom": 114}, {"atoms": "Mo6–F11", "group": "F", "length_ang": 2.978, "bond_order": 0.04, "charge": -0.66, "hydrogen_bonds_accepted": 3, "angle_from_the_leaving_atom": 66}]}, {"point": "intermediate 1", "what": "an intermediate with the bond whole, and a new group other than water on the metal", "molecules": "Mo₂H₇NO₈F⁻ + HF + H₂O", "free_energy_at_25_C_kJ_per_mol": {"ωB97M-V": -22.7, "PBE0-D3(BJ)": -13.6, "r²SCAN-D4": -39.5, "LC-ωPBE-D3(BJ)": -21.0, "ωB97M-V in C-PCM": -54.8}, "energy_without_thermal_terms_by_ωB97M-V_kJ_per_mol": -129.1, "centre": "Mo6", "centre's_charge": 1.9, "centre's_neighbours": [{"atoms": "Mo6–N5", "group": "NH₂(Mo), which leaves", "length_ang": 2.244, "bond_order": 0.4, "charge": -0.95, "hydrogen_bonds_accepted": 0}, {"atoms": "Mo6–O7", "group": "O", "length_ang": 1.72, "bond_order": 1.62, "charge": -0.64, "hydrogen_bonds_accepted": 1, "angle_from_the_leaving_atom": 86}, {"atoms": "Mo6–O8", "group": "OH", "length_ang": 1.916, "bond_order": 0.79, "charge": -0.8, "hydrogen_bonds_accepted": 0, "angle_from_the_leaving_atom": 162}, {"atoms": "Mo6–O9", "group": "O", "length_ang": 1.695, "bond_order": 1.81, "charge": -0.56, "hydrogen_bonds_accepted": 0, "angle_from_the_leaving_atom": 93}, {"atoms": "Mo6–F11", "group": "F", "length_ang": 2.025, "bond_order": 0.4, "charge": -0.62, "hydrogen_bonds_accepted": 1, "angle_from_the_leaving_atom": 77}, {"atoms": "Mo6–O14", "group": "OH₂", "length_ang": 2.387, "bond_order": 0.18, "charge": -0.77, "hydrogen_bonds_accepted": 0, "angle_from_the_leaving_atom": 88}]}, {"point": "saddle 2", "what": "Between the two ends of its descents, Mo6–N5 breaks.", "unstable_mode_per_cm": "75i", "that_mode_mostly_changes": ["N5–Mo6"], "free_energy_at_25_C_kJ_per_mol": {"ωB97M-V": -16.9, "PBE0-D3(BJ)": -17.2, "r²SCAN-D4": -37.1, "LC-ωPBE-D3(BJ)": -18.4, "ωB97M-V in C-PCM": -45.3}, "energy_without_thermal_terms_by_ωB97M-V_kJ_per_mol": -97.6, "centre": "Mo6", "centre's_charge": 1.94, "centre's_neighbours": [{"atoms": "Mo6–N5", "group": "NH₂(Mo), which leaves", "length_ang": 3.438, "bond_order": 0, "charge": -0.93, "hydrogen_bonds_accepted": 0}, {"atoms": "Mo6–O7", "group": "O", "length_ang": 1.699, "bond_order": 1.74, "charge": -0.61, "hydrogen_bonds_accepted": 0, "angle_from_the_leaving_atom": 172}, {"atoms": "Mo6–O8", "group": "OH", "length_ang": 1.879, "bond_order": 0.87, "charge": -0.8, "hydrogen_bonds_accepted": 0, "angle_from_the_leaving_atom": 87}, {"atoms": "Mo6–O9", "group": "O", "length_ang": 1.707, "bond_order": 1.69, "charge": -0.64, "hydrogen_bonds_accepted": 0, "angle_from_the_leaving_atom": 69}, {"atoms": "Mo6–F10", "group": "F", "length_ang": 1.962, "bond_order": 0.5, "charge": -0.6, "hydrogen_bonds_accepted": 0, "angle_from_the_leaving_atom": 74}, {"atoms": "Mo6–O12", "group": "OH₂", "length_ang": 2.15, "bond_order": 0.33, "charge": -0.74, "hydrogen_bonds_accepted": 0, "angle_from_the_leaving_atom": 69}], "other_imaginary_modes_counted_as_real_per_cm": ["31i"]}, {"point": "the products' complex", "molecules": "MoH₅O₅F + MoH₃NO₃F⁻ + H₂O", "free_energy_at_25_C_kJ_per_mol": {"ωB97M-V": -98.1, "PBE0-D3(BJ)": -81.0, "r²SCAN-D4": -116.4, "LC-ωPBE-D3(BJ)": -94.0, "ωB97M-V in C-PCM": -134.4}, "energy_without_thermal_terms_by_ωB97M-V_kJ_per_mol": -208.0, "centre": "Mo6", "centre's_charge": 1.92, "centre's_neighbours": [{"atoms": "Mo6–N5", "group": "NH₃(Mo), which leaves", "length_ang": 6.366, "bond_order": 0, "charge": -0.77, "hydrogen_bonds_accepted": 0}, {"atoms": "Mo6–O7", "group": "OH", "length_ang": 1.894, "bond_order": 0.82, "charge": -0.81, "hydrogen_bonds_accepted": 0}, {"atoms": "Mo6–O8", "group": "O", "length_ang": 1.706, "bond_order": 1.73, "charge": -0.62, "hydrogen_bonds_accepted": 0}, {"atoms": "Mo6–O9", "group": "O", "length_ang": 1.709, "bond_order": 1.69, "charge": -0.64, "hydrogen_bonds_accepted": 0}, {"atoms": "Mo6–F11", "group": "F", "length_ang": 1.933, "bond_order": 0.55, "charge": -0.58, "hydrogen_bonds_accepted": 0}, {"atoms": "Mo6–O13", "group": "OH₂", "length_ang": 2.347, "bond_order": 0.2, "charge": -0.77, "hydrogen_bonds_accepted": 0}, {"atoms": "Mo6–O14", "group": "OH₂", "length_ang": 2.354, "bond_order": 0.2, "charge": -0.77, "hydrogen_bonds_accepted": 0}]}], "barrier": {"at_25_C_kJ_per_mol": {"ωB97M-V": 20.9, "PBE0-D3(BJ)": 25.7, "r²SCAN-D4": 23.7, "LC-ωPBE-D3(BJ)": 24.9, "ωB97M-V in C-PCM": 25.2}, "range_over_the_methods_kJ_per_mol": 4.8, "that_range_as_percent_of_ωB97M-V's_barrier": 23, "by_ωB97M-V_it_runs": "from the reactants' complex to saddle 1", "its_parts_by_ωB97M-V_kJ_per_mol": {"energy_in_a_vacuum": 80.3, "the_continuum": -66.9, "zero_point_energy": 4.5, "thermal_enthalpy": -2.4, "minus_T_times_entropy": 5.4}, "the_same_rise_by_the_structures'_B3LYP-D4_kJ_per_mol": 20.9}, "rates": [{"celsius": 25, "barrier_by_ωB97M-V_kJ_per_mol": 20.9, "log10_of_the_rate_per_second_with_1_mol_per_L_of_etchant": {"ωB97M-V": 9.1, "PBE0-D3(BJ)": 8.3, "r²SCAN-D4": 8.6, "LC-ωPBE-D3(BJ)": 8.4, "ωB97M-V in C-PCM": 8.4}}, {"celsius": 80, "barrier_by_ωB97M-V_kJ_per_mol": 21.6, "log10_of_the_rate_per_second_with_1_mol_per_L_of_etchant": {"ωB97M-V": 9.7, "PBE0-D3(BJ)": 9.0, "r²SCAN-D4": 9.3, "LC-ωPBE-D3(BJ)": 9.1, "ωB97M-V in C-PCM": 9.0}}], "another_path": {"mechanism": "binding first: the metal takes a new group, beside its waters or in place of one, and the bond breaks afterwards", "points": ["the reactants' complex", "saddle 1", "intermediate 1", {"point": "saddle 3", "what": "Between the two ends of its descents, Mo6–F10 forms and H19 moves from F10 to O12.", "unstable_mode_per_cm": "51i", "that_mode_mostly_changes": ["Mo6–F10"], "free_energy_at_25_C_kJ_per_mol": {"ωB97M-V": -15.7, "PBE0-D3(BJ)": -12.8, "r²SCAN-D4": -31.3, "LC-ωPBE-D3(BJ)": -15.8, "ωB97M-V in C-PCM": -32.6}, "energy_without_thermal_terms_by_ωB97M-V_kJ_per_mol": -114.2, "centre": "Mo6", "centre's_charge": 1.9, "centre's_neighbours": [{"atoms": "Mo6–N5", "group": "NH₂(Mo), which leaves", "length_ang": 2.274, "bond_order": 0.34, "charge": -0.95, "hydrogen_bonds_accepted": 0}, {"atoms": "Mo6–O7", "group": "O", "length_ang": 1.698, "bond_order": 1.73, "charge": -0.61, "hydrogen_bonds_accepted": 0, "angle_from_the_leaving_atom": 107}, {"atoms": "Mo6–O8", "group": "O", "length_ang": 1.709, "bond_order": 1.7, "charge": -0.63, "hydrogen_bonds_accepted": 0, "angle_from_the_leaving_atom": 144}, {"atoms": "Mo6–O9", "group": "OH", "length_ang": 1.901, "bond_order": 0.81, "charge": -0.8, "hydrogen_bonds_accepted": 1, "angle_from_the_leaving_atom": 81}, {"atoms": "Mo6–F10", "group": "FH", "length_ang": 2.821, "bond_order": 0.06, "charge": -0.58, "hydrogen_bonds_accepted": 0, "angle_from_the_leaving_atom": 67}, {"atoms": "Mo6–F11", "group": "F", "length_ang": 1.943, "bond_order": 0.53, "charge": -0.59, "hydrogen_bonds_accepted": 0, "angle_from_the_leaving_atom": 75}], "other_changing_bonds": [{"atoms": "F10–H19", "length_ang": 1.03, "bond_order": 0.53}, {"atoms": "O12–H19", "length_ang": 1.382, "bond_order": 0.28}]}, {"point": "intermediate 2", "what": "an intermediate with the bond whole, and a new group other than water on the metal", "molecules": "Mo₂H₄NO₆F₂⁻ + 3 H₂O", "free_energy_at_25_C_kJ_per_mol": {"ωB97M-V": -55.1, "PBE0-D3(BJ)": -42.7, "r²SCAN-D4": -61.3, "LC-ωPBE-D3(BJ)": -55.7, "ωB97M-V in C-PCM": -84.2}, "energy_without_thermal_terms_by_ωB97M-V_kJ_per_mol": -149.4, "centre": "Mo6", "centre's_charge": 1.93, "centre's_neighbours": [{"atoms": "Mo6–N5", "group": "NH₂(Mo), which leaves", "length_ang": 2.19, "bond_order": 0.44, "charge": -0.93, "hydrogen_bonds_accepted": 0}, {"atoms": "Mo6–O7", "group": "O", "length_ang": 1.708, "bond_order": 1.73, "charge": -0.6, "hydrogen_bonds_accepted": 0, "angle_from_the_leaving_atom": 92}, {"atoms": "Mo6–O8", "group": "O", "length_ang": 1.701, "bond_order": 1.75, "charge": -0.57, "hydrogen_bonds_accepted": 1, "angle_from_the_leaving_atom": 92}, {"atoms": "Mo6–F10", "group": "F", "length_ang": 1.996, "bond_order": 0.45, "charge": -0.65, "hydrogen_bonds_accepted": 0, "angle_from_the_leaving_atom": 79}, {"atoms": "Mo6–F11", "group": "F", "length_ang": 1.916, "bond_order": 0.58, "charge": -0.56, "hydrogen_bonds_accepted": 0, "angle_from_the_leaving_atom": 159}, {"atoms": "Mo6–O14", "group": "OH₂", "length_ang": 2.303, "bond_order": 0.21, "charge": -0.76, "hydrogen_bonds_accepted": 0, "angle_from_the_leaving_atom": 81}]}, {"point": "saddle 4", "what": "Between the two ends of its descents, Mo6–N5 breaks.", "unstable_mode_per_cm": "51i", "that_mode_mostly_changes": ["N5–Mo6"], "free_energy_at_25_C_kJ_per_mol": {"ωB97M-V": -18.6, "PBE0-D3(BJ)": -22.5, "r²SCAN-D4": -44.7, "LC-ωPBE-D3(BJ)": -20.3, "ωB97M-V in C-PCM": -43.6}, "energy_without_thermal_terms_by_ωB97M-V_kJ_per_mol": -109.0, "centre": "Mo6", "centre's_charge": 1.97, "centre's_neighbours": [{"atoms": "Mo6–N5", "group": "NH₂(Mo), which leaves", "length_ang": 3.4, "bond_order": 0, "charge": -0.93, "hydrogen_bonds_accepted": 0}, {"atoms": "Mo6–O7", "group": "O", "length_ang": 1.712, "bond_order": 1.66, "charge": -0.67, "hydrogen_bonds_accepted": 0, "angle_from_the_leaving_atom": 69}, {"atoms": "Mo6–O8", "group": "O", "length_ang": 1.702, "bond_order": 1.72, "charge": -0.63, "hydrogen_bonds_accepted": 0, "angle_from_the_leaving_atom": 175}, {"atoms": "Mo6–O9", "group": "OH", "length_ang": 1.897, "bond_order": 0.82, "charge": -0.83, "hydrogen_bonds_accepted": 0, "angle_from_the_leaving_atom": 86}, {"atoms": "Mo6–F10", "group": "F", "length_ang": 2.015, "bond_order": 0.41, "charge": -0.62, "hydrogen_bonds_accepted": 1, "angle_from_the_leaving_atom": 68}, {"atoms": "Mo6–F11", "group": "F", "length_ang": 1.963, "bond_order": 0.5, "charge": -0.62, "hydrogen_bonds_accepted": 0, "angle_from_the_leaving_atom": 78}]}, "the products' complex"], "barrier_at_25_C_kJ_per_mol": {"ωB97M-V": 36.5, "PBE0-D3(BJ)": 25.7, "r²SCAN-D4": 23.7, "LC-ωPBE-D3(BJ)": 35.4, "ωB97M-V in C-PCM": 40.7}}, "ways_into_side_wells": [{"from": "intermediate 2", "to": "an intermediate with the bond whole, and a new group other than water on the metal", "point": "saddle 5", "what": "Between the two ends of its descents, H16 moves from N5 to O13.", "unstable_mode_per_cm": "981i", "that_mode_mostly_changes": ["N5–H16", "O13–H16"], "free_energy_at_25_C_kJ_per_mol": {"ωB97M-V": -11.1, "PBE0-D3(BJ)": -10.4, "r²SCAN-D4": -32.9, "LC-ωPBE-D3(BJ)": -12.3, "ωB97M-V in C-PCM": -38.3}, "energy_without_thermal_terms_by_ωB97M-V_kJ_per_mol": -97.3, "centre": "Mo6", "centre's_charge": 1.92, "centre's_neighbours": [{"atoms": "Mo6–N5", "group": "NH(Mo), which leaves", "length_ang": 2.106, "bond_order": 0.56, "charge": -1.01, "hydrogen_bonds_accepted": 1}, {"atoms": "Mo6–O7", "group": "O", "length_ang": 1.706, "bond_order": 1.7, "charge": -0.6, "hydrogen_bonds_accepted": 1, "angle_from_the_leaving_atom": 98}, {"atoms": "Mo6–O8", "group": "O", "length_ang": 1.71, "bond_order": 1.72, "charge": -0.61, "hydrogen_bonds_accepted": 0, "angle_from_the_leaving_atom": 91}, {"atoms": "Mo6–O9", "group": "OH₂", "length_ang": 2.413, "bond_order": 0.17, "charge": -0.76, "hydrogen_bonds_accepted": 0, "angle_from_the_leaving_atom": 85}, {"atoms": "Mo6–F10", "group": "F", "length_ang": 2.004, "bond_order": 0.43, "charge": -0.65, "hydrogen_bonds_accepted": 0, "angle_from_the_leaving_atom": 80}, {"atoms": "Mo6–F11", "group": "F", "length_ang": 1.935, "bond_order": 0.55, "charge": -0.58, "hydrogen_bonds_accepted": 0, "angle_from_the_leaving_atom": 158}], "other_changing_bonds": [{"atoms": "N5–H16", "length_ang": 1.356, "bond_order": 0.38}, {"atoms": "O13–H16", "length_ang": 1.173, "bond_order": 0.46}]}, {"from": "intermediate 2", "to": "an intermediate with the bond whole, and a new group other than water on the metal", "point": "saddle 6", "what": "Between the two ends of its descents, H17 moves from O9 to O12 and H19 moves from O12 to F10.", "unstable_mode_per_cm": "128i", "that_mode_mostly_changes": ["F10–H19", "O12–H19", "O9–H17", "Mo6–F10"], "free_energy_at_25_C_kJ_per_mol": {"ωB97M-V": -11.8, "PBE0-D3(BJ)": -8.4, "r²SCAN-D4": -32.7, "LC-ωPBE-D3(BJ)": -12.9, "ωB97M-V in C-PCM": -36.2}, "energy_without_thermal_terms_by_ωB97M-V_kJ_per_mol": -104.0, "centre": "Mo6", "centre's_charge": 1.91, "centre's_neighbours": [{"atoms": "Mo6–N5", "group": "NH₂(Mo), which leaves", "length_ang": 2.371, "bond_order": 0.26, "charge": -0.97, "hydrogen_bonds_accepted": 0}, {"atoms": "Mo6–O7", "group": "O", "length_ang": 1.695, "bond_order": 1.77, "charge": -0.59, "hydrogen_bonds_accepted": 0, "angle_from_the_leaving_atom": 95}, {"atoms": "Mo6–O8", "group": "O", "length_ang": 1.714, "bond_order": 1.68, "charge": -0.64, "hydrogen_bonds_accepted": 0, "angle_from_the_leaving_atom": 158}, {"atoms": "Mo6–O9", "group": "OH", "length_ang": 1.91, "bond_order": 0.77, "charge": -0.81, "hydrogen_bonds_accepted": 1, "angle_from_the_leaving_atom": 82}, {"atoms": "Mo6–F10", "group": "F", "length_ang": 2.333, "bond_order": 0.16, "charge": -0.61, "hydrogen_bonds_accepted": 1, "angle_from_the_leaving_atom": 74}, {"atoms": "Mo6–F11", "group": "F", "length_ang": 1.95, "bond_order": 0.52, "charge": -0.6, "hydrogen_bonds_accepted": 0, "angle_from_the_leaving_atom": 75}], "other_changing_bonds": [{"atoms": "O9–H17", "length_ang": 1.671, "bond_order": 0.13}, {"atoms": "F10–H19", "length_ang": 1.178, "bond_order": 0.37}, {"atoms": "O12–H19", "length_ang": 1.174, "bond_order": 0.45}]}], "net_reaction": {"about": "That bond's reaction with the neutral reagent, between separate molecules in the continuum with no explicit water, each at 1 mol/L but for water, which is pure. The form of [NH2][Mo](=[O])(=[O])[OH] that is used has NH₃(Mo) and O(Mo) in place of the named form's NH₂(Mo) and OH(Mo), since none was found that is clearly lower by ωB97M-V. Against eight measured equilibria, ωB97M-V's net reactions are 28 kJ/mol (109%) too favourable for the four in which HF replaces a borate's OH, and 6 (47%) off on average for the rest. Against the NBS tables (Wagman et al., J. Phys. Chem. Ref. Data 11, Suppl. 2, 1982), ωB97M-V in SMD hydrates a lone HF 14 kJ/mol (43%) too weakly, and a water 4 kJ/mol (16%) too strongly, which by itself makes the side with HF too high.", "smiles": "F + [O]=[Mo](=[O])([OH])[NH][Mo](=[O])(=[O])[OH] >> [NH2][Mo](=[O])(=[O])[OH] + [O]=[Mo](=[O])([OH])[F]", "free_energy_at_25_C_kJ_per_mol": {"ωB97M-V": -81.7, "PBE0-D3(BJ)": -74.3, "r²SCAN-D4": -86.3, "LC-ωPBE-D3(BJ)": -84.7, "CCSD(T)": -83.5, "ωB97M-V in C-PCM": -75.8}, "energy_without_thermal_terms_by_ωB97M-V_kJ_per_mol": -82.1}, "other_saddles_or_held_points": {"about": "These are the structures' own B3LYP-D4 energies, with no thermal terms, above the reactants' complex. None is on the paths above.", "list": [{"between": ["an intermediate with the bond whole, and a new group other than water on the metal", "an intermediate with the bond whole, and a new group other than water on the metal"], "is_a_saddle": true, "energy_kJ_per_mol": 16.3, "changing_bonds_ang": ["Mo–F 3.17", "F–H 1.06", "O–H 1.32"]}, {"between": ["the reactants' complex", "an intermediate with the bond whole, and a new group other than water on the metal"], "is_a_saddle": true, "energy_kJ_per_mol": 26.9, "changing_bonds_ang": ["Mo–F 3.00"]}, {"between": ["intermediate 1", "an intermediate with the bond whole, and a new group other than water on the metal"], "is_a_saddle": true, "energy_kJ_per_mol": 28.1, "changing_bonds_ang": ["Mo–F 2.38", "F–H 1.16", "O–H 1.19"]}]}, "starts_in_the_search": 8734, "doubts": ["Some of these results are doubtful; see the notes after them."], "series": ["MO₂(OH)–NHMO₂OH, in which what changes is the element M", "MoO₂(OH)–NHMoO₂OH with each etchant"], "structures_ang": {"the separate cluster": ["O 0.164 -0.481 -2.992", "Mo 0.051 0.493 -1.607", "O 1.577 1.134 -1.212", "O -1.147 1.915 -1.856", "N -0.518 -0.642 -0.127", "Mo -0.017 -0.482 1.750", "O 0.111 1.175 2.108", "O -1.243 -1.191 2.688", "O 1.590 -1.389 2.093", "H -1.884 1.821 -2.487", "H -1.121 -1.439 -0.374", "H 2.438 -0.914 2.017"], "the reactants' complex": ["O 1.071 0.808 2.100", "Mo -0.581 1.432 0.618", "O 0.119 2.978 0.510", "O -1.789 1.412 -0.578", "N 1.011 0.611 -0.665", "Mo 0.705 0.654 -2.727", "O 0.203 2.238 -3.190", "O -0.499 -0.532 -3.125", "O 2.196 0.270 -3.505", "F 2.630 -1.158 1.507", "F 0.834 -2.567 1.515", "O -0.975 -0.767 0.831", "O -2.131 -1.830 -1.316", "O -1.534 1.587 2.265", "H -1.439 -1.179 0.045", "H 1.872 1.133 -0.459", "H 1.740 -1.921 1.510", "H 0.704 0.593 2.973", "H -0.298 -1.424 1.135", "H -3.044 -1.519 -1.417", "H -1.627 -1.379 -2.031", "H 1.205 -0.363 -0.402", "H 1.729 0.085 1.891", "H -2.104 0.839 2.512"], "saddle 1": ["O -0.123 0.668 1.492", "Mo -1.934 0.948 0.110", "O -1.520 2.594 0.043", "O -3.226 0.767 -0.976", "N -0.413 0.348 -1.374", "Mo 1.288 1.534 -1.628", "O 1.996 1.798 -0.061", "O 0.698 3.025 -2.258", "O 2.430 0.891 -2.753", "F 4.161 -1.152 -0.419", "F 1.851 -1.252 -0.738", "O -1.867 -1.386 0.234", "O 0.501 -1.918 1.318", "O -2.851 0.750 1.770", "H -1.060 -1.760 0.679", "H -0.050 -0.590 -1.159", "H 3.146 -1.188 -0.565", "H 0.167 -0.272 1.628", "H -2.629 -1.727 0.730", "H 0.878 -2.606 1.884", "H 1.121 -1.772 0.544", "H -0.914 0.264 -2.267", "H 0.677 1.148 1.189", "H -2.327 0.888 2.578"], "intermediate 1": ["O 1.660 2.107 0.108", "Mo 1.314 0.986 1.394", "O -0.272 1.398 1.980", "O 2.534 1.250 2.585", "N 1.411 -0.717 0.127", "Mo -0.338 -1.657 -0.917", "O -0.035 -0.547 -2.196", "O -2.102 -2.302 -1.297", "O 0.545 -3.040 -1.342", "F -2.064 2.364 -1.533", "F -0.662 -2.142 1.022", "O 0.225 2.148 -2.168", "O 0.935 -1.052 2.780", "O -1.695 0.093 -0.026", "H 0.232 1.173 -2.330", "H 2.053 -0.485 -0.637", "H -1.055 2.329 -1.821", "H 0.551 -0.789 3.631", "H 0.767 2.243 -1.340", "H -2.835 -1.684 -1.136", "H 0.231 -1.557 2.309", "H 1.856 -1.483 0.642", "H -1.366 0.522 0.795", "H -1.889 0.843 -0.629"], "saddle 2": ["O -2.967 2.481 0.272", "Mo -1.317 2.335 -0.200", "O -0.604 3.870 -0.511", "O -1.235 1.302 -1.685", "N -0.331 1.500 1.235", "Mo 2.200 0.023 -0.562", "O 3.590 -0.651 -1.270", "O 0.985 -0.102 -1.989", "O 2.407 1.716 -0.498", "F 2.690 -0.196 1.326", "F -2.787 -0.435 -2.184", "O 0.858 -1.461 0.225", "O -1.366 -2.347 -0.857", "O 0.779 -1.507 2.891", "H -1.160 -3.057 -1.484", "H -0.727 0.781 1.841", "H -2.131 0.350 -1.971", "H 1.527 -0.884 2.894", "H 0.738 -1.538 1.212", "H 0.008 -1.737 -0.236", "H -1.904 -1.702 -1.367", "H 0.573 1.831 1.574", "H 0.137 0.434 -1.925", "H 0.038 -1.008 3.269"], "the products' complex": ["O 0.997 1.406 -0.011", "Mo 1.738 0.360 1.210", "O 3.383 0.632 1.682", "O 0.744 -0.634 2.249", "N 1.224 2.024 2.627", "Mo -1.077 -0.379 -2.799", "O 0.610 0.435 -2.517", "O -0.658 -1.419 -4.085", "O -1.963 0.879 -3.543", "F 2.119 -1.082 -0.087", "F -2.600 -1.356 -2.118", "O -1.562 -1.480 1.046", "O -0.185 -1.935 -1.284", "O -1.530 0.619 -0.716", "H 0.848 0.861 -1.657", "H 0.216 2.197 2.655", "H 0.706 -1.678 -0.959", "H 1.672 2.905 2.356", "H -0.732 -1.990 -0.466", "H -2.200 -1.947 1.606", "H -0.805 -1.216 1.624", "H 1.521 1.819 3.585", "H -1.752 -0.065 -0.042", "H -0.712 1.043 -0.356"], "saddle 3": ["O 0.686 -0.680 3.814", "Mo 0.406 -1.357 2.252", "O -0.629 -2.734 2.377", "O 1.899 -1.789 1.470", "N -0.515 0.066 1.073", "Mo 0.593 2.029 0.772", "O 2.078 1.880 1.583", "O 0.446 3.634 0.205", "O 0.973 1.221 -0.906", "F -2.043 2.107 -0.230", "F -0.542 2.308 2.324", "O -1.431 0.910 -2.224", "O -1.133 -1.766 -1.830", "O 1.560 -1.376 -1.232", "H -0.737 -0.357 0.164", "H -1.412 0.319 1.500", "H -0.476 1.097 -2.079", "H -1.553 -2.221 -1.084", "H -1.872 1.577 -1.096", "H -1.482 -0.071 -2.077", "H 1.259 0.271 -1.010", "H -0.170 -1.753 -1.618", "H 1.812 -1.672 -0.328", "H 2.283 -1.642 -1.821"], "intermediate 2": ["O 1.849 -2.629 -0.738", "Mo 1.557 -0.931 -0.805", "O 2.790 -0.092 0.077", "O 1.489 -0.404 -2.457", "N -0.273 -0.584 0.095", "Mo -0.914 1.471 0.502", "O 0.154 2.090 -0.678", "O -0.019 1.523 1.947", "O 0.151 -1.976 2.646", "F -2.482 0.437 1.178", "F -2.074 2.984 0.695", "O -0.917 0.412 -3.580", "O 2.159 -0.058 2.857", "O -2.211 1.042 -1.353", "H -2.932 0.406 -1.232", "H -1.003 -1.021 -0.481", "H 0.927 -1.384 2.791", "H 1.483 0.638 2.750", "H -0.752 1.192 -4.132", "H -0.031 0.135 -3.256", "H 2.540 -0.125 1.957", "H -0.275 -1.097 1.000", "H -1.751 0.812 -2.214", "H 0.534 -2.839 2.429"], "saddle 4": ["O 1.938 -1.459 2.887", "Mo 0.725 -1.261 1.682", "O -0.272 -2.679 1.526", "O 1.482 -0.927 0.098", "N -0.385 0.235 2.196", "Mo 0.886 2.915 0.533", "O 1.788 2.584 1.951", "O 1.499 4.342 -0.162", "O 1.698 1.644 -0.618", "F -0.795 2.218 -0.332", "F -0.555 3.728 1.588", "O -1.064 0.705 -2.492", "O 0.124 -1.496 -1.985", "O -1.508 -3.143 -0.869", "H -1.338 0.364 1.855", "H -0.147 0.896 2.935", "H -2.018 0.598 -2.633", "H -0.555 -2.178 -1.630", "H -0.978 1.279 -1.690", "H -0.386 -0.627 -2.208", "H 1.655 0.681 -0.365", "H 0.718 -1.274 -1.174", "H -1.390 -4.069 -1.133", "H -1.125 -3.076 0.041"], "saddle 5": ["O 2.958 -1.976 -0.122", "Mo 1.551 -1.587 0.802", "O 0.910 -3.028 1.551", "O 1.924 -0.377 1.999", "N 0.174 -0.824 -0.448", "Mo -1.825 -0.543 0.150", "O -2.043 1.034 -0.464", "O -1.344 -0.309 1.773", "O -1.746 -2.859 0.823", "F -2.103 -1.588 -1.537", "F -3.683 -0.995 0.446", "O -0.767 2.975 -1.945", "O 1.198 1.360 -1.203", "O 2.444 2.126 0.989", "H 0.173 -1.352 -1.330", "H 0.682 0.371 -0.839", "H -1.904 -3.443 0.064", "H 0.499 2.022 -1.490", "H -1.429 2.457 -1.441", "H -0.744 3.845 -1.517", "H -0.855 -3.105 1.164", "H 1.665 1.740 -0.395", "H 1.953 2.784 1.506", "H 2.312 1.272 1.466"], "saddle 6": ["O -0.680 -2.442 0.040", "Mo -0.325 -1.652 1.544", "O 1.374 -1.722 1.908", "O -1.225 -2.384 2.822", "N -0.880 0.307 1.370", "Mo 0.397 1.928 0.202", "O 1.893 1.214 0.558", "O 0.765 3.419 -0.560", "O -0.117 0.869 -1.302", "F -1.826 2.604 -0.002", "F 0.038 2.730 1.943", "O -2.611 1.317 -1.785", "O 1.067 -1.389 -1.852", "O 3.223 -1.685 -0.156", "H -1.813 0.346 0.945", "H -0.985 0.713 2.307", "H -1.697 0.899 -1.844", "H 0.440 -1.931 -1.326", "H -2.351 2.007 -0.872", "H -3.227 0.618 -1.504", "H 0.378 0.005 -1.497", "H 1.911 -1.469 -1.344", "H 2.632 -1.734 0.632", "H 3.619 -2.567 -0.228"]}, "notes_on_the_results": {"doubts": ["Another path's highest level is nearly as low, and its barrier differs by over 10 kJ/mol. Which of the two is taken is uncertain."]}, "run_times": ["search by a learned potential (OrbMol-v2) plus a model of solvation (24 atoms): 604 s on 32 vCPUs (Intel Xeon).", "convergence of saddles, with the descents to their ends, by B3LYP-D4 in C-PCM water, in PySCF, 17 runs (24 atoms): 454 to 3,116 s each on 16 vCPUs (AMD EPYC, Intel Xeon).", "relaxation of the lowest candidates by B3LYP-D4 in C-PCM water, in PySCF, 12 runs (24 atoms): 180 to 962 s each on 16 vCPUs (AMD EPYC, Intel Xeon).", "search by a learned potential (OrbMol-v2) plus a model of solvation, 7 runs (8 to 24 atoms): 18 to 2,173 s each on 16 vCPUs (AMD EPYC, Intel Xeon).", "vibrations by B3LYP-D4 in C-PCM water, in PySCF, 14 runs (24 atoms): 539 to 1,007 s each on 32 vCPUs (AMD EPYC, Intel Xeon).", "def2-TZVPD single points in PySCF, in four functionals in SMD water, and in ωB97M-V also in C-PCM and a vacuum, 25 runs (24 atoms): 724 to 1,268 s each on 8 vCPUs (AMD EPYC, Intel Xeon).", "relaxation of the lowest candidates by B3LYP-D4 in C-PCM water, in PySCF (12 atoms): 277 s on 8 vCPUs (AMD EPYC).", "vibrations by B3LYP-D4 in C-PCM water, in PySCF (12 atoms): 234 s on 16 vCPUs (AMD EPYC).", "relaxation of the lowest candidates by B3LYP-D4 in C-PCM water, in PySCF, 7 runs (2 to 12 atoms): 12 to 130 s each on 4 vCPUs (AMD EPYC, Intel Xeon).", "vibrations by B3LYP-D4 in C-PCM water, in PySCF, 6 runs (2 to 12 atoms): 7 to 189 s each on 4 vCPUs (AMD EPYC, Intel Xeon).", "def2-TZVPD single points in PySCF, in four functionals in SMD water, and in ωB97M-V also in C-PCM and a vacuum, 6 runs (2 to 12 atoms): 11 to 563 s each on 4 vCPUs (AMD EPYC, Intel Xeon).", "search by a learned potential (OrbMol-v2) plus a model of solvation, 3 runs (2 to 8 atoms): 11 to 128 s each on 4 vCPUs (AMD EPYC)."]}